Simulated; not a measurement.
{"formula": "La6FeSn2S14", "space_group": "P3", "property": "refractive index and optical absorption", "method": {"name": "r²SCAN by independent particles, moved to HSE06's gap, without excitons, local fields, phonons or spin–orbit coupling", "program": "dft", "known_error": "We have no test on magnets, and in our tests on 54 other crystals with direct gaps over 1.2 eV, it missed the refractive index measured below the gap by 3% on average."}, "notes": ["HSE06 can open a false gap in a magnetic chalcogenide, pnictide or intermetallic compound of V, Cr, Fe, Co or Ni that is really a metal, or make a real gap far too wide: in one of our tests three times the measured one.", "The onsets share the error of HSE06's gap. In our tests on 44 magnetic insulators of 3d metals, HSE06 missed the measured gap, mostly an edge of absorption, by 0.7 eV on average, and was usually too wide.", "The remaining notes are on the crystal's structure and ground state.", "r²SCAN can choose the wrong magnetic order, or give one to a crystal that really has none."], "caution": "Some of these results are doubtful; see the notes after them.", "structure": {"cell": {"a": 10.328, "c": 6.065}, "sites": [["La", "3d", 0.1347, 0.3548, 0], ["La", "3d", 0.3567, 0.2232, 0.5001], ["Fe", "1a", 0, 0, 0.2815], ["Sn", "1b", "1/3", "2/3", 0.4216], ["Sn", "1c", "2/3", "1/3", 0.927], ["S", "1b", "1/3", "2/3", 0.8097], ["S", "1c", "2/3", "1/3", 0.3145], ["S", "3d", 0.0914, 0.2419, 0.5124], ["S", "3d", 0.0912, 0.5741, 0.2573], ["S", "3d", 0.2408, 0.1472, 0.0477], ["S", "3d", 0.5145, 0.0913, 0.7628]], "relaxed_in": "r²SCAN", "starting_structure": "a guess, made by putting other elements into a known structure and scaling its cell"}, "values": {"refractive_index_at_long_wavelengths": 2.37, "electronic_permittivity": 5.61, "refractive_index_at_589_nm": 2.46, "refractive_index_at_589_nm_by_polarisation": {"across c": 2.47, "along c": 2.45}, "birefringence_at_long_wavelengths": 0.023, "birefringence_at_589_nm": 0.026, "abbe_number": 21, "onset_of_direct_absorption_at_1_per_μm_eV": 3.49, "onset_above_band_gap_eV": 0.85, "onset_of_direct_absorption_at_10_per_μm_eV": 4.29, "direct_absorption_at_589_nm_per_μm": 0, "efficiency_of_an_ideal_solar_cell_0.5_μm_thick_by_direct_absorption_percent": 1.3}, "ground_state": {"method": "r²SCAN", "program": "dft", "energy_above_hull_meV_per_atom": 1, "magnetic_order": "ferromagnetic", "kind_of_order_is_decided_in_this_method": false}, "notes_on_the_results": {"notes": ["Every transition is moved up by 1.84 eV, which makes the least direct gap 2.83 eV, as in HSE06. The band gap in HSE06 is 2.63 eV, and without phonons nothing is absorbed between the two.", "The transition across r²SCAN's least direct gap, at M, is forbidden or nearly so: its Kane energy 2|p|²/m is under 0.01 eV. The first transition at that point whose mean Kane energy is 1 eV or more lies 2.41 eV higher.", "Direct absorption that is under 1 per μm, but can still matter in a thick piece, begins at the least direct gap of 2.83 eV.", "Some polarisation reaches 1 per μm at 2.86 eV, but from 2.90 to 3.47 eV none does, and only at 4.04 eV do they all. By axis, it is first reached at 3.48 eV across c and 3.50 eV along c. In between, the strongest absorption falls back to 0.00 per μm, at 3.02 eV.", "Up to 10 eV, the mean ε₂, smoothed by 0.1 eV, has a peak of 9.6 at 7.8 eV.", "Sunlight (AM1.5G) offers 4.7 mA/cm² above the band gap of 2.63 eV, of which a film 500 nm thick on a mirror, with no reflection at its front, absorbs 0.6 by direct transitions. With only the radiative loss of a perfect absorber with that gap, a film's efficiency would be 1.3%. That is as uncertain as the absorption near the edge.", "The shift exceeds the gap that it corrects, so the strength of the absorption near the edge is uncertain. Where that absorption is strong, the index is uncertain too, even at long wavelengths. In a magnet one shift for all transitions is crude, and those within an ion's own shell, which colour many such crystals, are missing. Its magnetic order, with its orbitals, has less symmetry than the given structure, and so adds to any difference between polarisations. Domains, or warmth, would average that part out. r²SCAN misplaces the f levels of La, so the transitions from or to them are unreliable.", "The order of its spins splits polarisations that the given structure makes alike, so the spread of the onsets is unsure, and the birefringence may owe something to that order.", "A weaker band lies below the main absorption, and the onset at 1 per μm may be either's.", "The remaining notes are on the crystal's structure and ground state.", "The magnetic order is undecided, since the lowest states are too close to rank with confidence.", "A distortion to a lower symmetry strains the crystal by up to 0.5% and shifts atoms by up to 0.05 Å, which is averaged out in the structure that is given.", "Without a U, the gap in r²SCAN of a compound with moments on an open d shell can be several times too narrow."]}, "run_times": {"this_property": ["HSE06 single point with band energies (23 atoms, 12 k-points, bands at 4 k-points, spin-polarised): 92 s on 32 vCPUs (AMD EPYC).", "r²SCAN single point with independent-particle optics (23 atoms, 72 k-points, 36-point k-mesh for the optics, 279 bands, k·p interpolation between the k-points, spin-polarised): 3.8 min on 16 vCPUs (AMD EPYC).", "r²SCAN single point with independent-particle optics (23 atoms, 72 k-points, 1 k-point for the optics, 111 empty bands, spin-polarised): 4.1 min on 16 vCPUs (AMD EPYC).", "Together these used 2.9 vCPU-hours."]}}